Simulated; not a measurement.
{"formula": "KCN", "space_group": "Pmmn", "property": "the elastic constants, and the bulk, shear and Young's moduli", "method": {"name": "small strains, starting from the crystal as relaxed in AM05", "program": "VASP 6.6.1", "run_in": "AM05", "as_run": ["VASP strained the relaxed crystal, in AM05."], "by_quantity": ["bulk modulus: AM05, Hill's mean", "elastic constant C₁₁, elastic constant C₁₂, elastic constant C₁₃, elastic constant C₃₃, elastic constant C₄₄, elastic constant C₆₆: AM05; in the model cell's axes, which needn't be the real crystal's"], "in_general": "The cell is strained slightly along each independent direction, its atoms are relaxed, and the elastic constants are read from the stresses, in the ground state's own method and magnetic order. The moduli are Hill's means for a dense polycrystal at 0 K. They say how a perfect crystal gives at first, and nothing of when it yields or breaks. Our DFT code, VASP or ABINIT gives the forces and stresses, and our own scripts fit the constants to them. Outside our DFT code they also relax the atoms, and they correct VASP's stress for its cutoff.", "caveats": ["At room temperature it is cubic, with its CN ions oriented at random. This is the ordered orthorhombic form that it takes when cold."]}, "notes": ["VASP strained the relaxed crystal, in AM05."], "caution": "Some of these results are doubtful; see the notes after them.", "structure": {"origin_choice": 2, "cell": {"a": 4.239, "b": 6.217, "c": 5.318}, "sites": [["K", "2a", 0.25, 0.25, 0.23], ["C", "2b", 0.25, 0.75, 0.3552], ["N", "2b", 0.25, 0.75, 0.1339]], "relaxed_in": "AM05", "starting_structure": "a calculated one from the Materials Cloud three-dimensional crystals database, as copied in the data set Massive Atomic Diversity"}, "values": {"bulk_modulus_in_GPa": 14, "shear_modulus_in_GPa": 5, "Young's_modulus_in_GPa": 14}, "notes_on_the_results": {"notes": ["Elastic constants in GPa (atoms relaxed under strains of about 1%, x along a and y in the plane of a and b): C₁₁ = 24.2, C₁₂ = 4.0, C₁₃ = 14.5, C₂₂ = 24.2, C₂₃ = 5.7, C₃₃ = 35.2, C₄₄ = 1.3, C₅₅ = 6.9, C₆₆ = 4.8.", "A polycrystal, by Hill's mean: bulk modulus 14.1 GPa, shear modulus 5.2 GPa, Young's modulus 13.8 GPa, Poisson's ratio 0.34. The crystal is so anisotropic that the mean is only a rough guide, since Reuss's and Voigt's bounds put the shear modulus between 3.8 and 6.5 GPa."]}, "run_times": {"this_calculation": ["The learned potential PET-OMat, finite-difference Hessian to precondition DFT's relaxation, 7 runs (6 atoms): 7 to 9 s each on 4 vCPUs (AMD EPYC), summing to 56 s.", "VASP, AM05 relaxation in a fixed cell for the elastic constants, 7 runs (6 atoms, 120 k-points): from 24 s (2 steps) to 2.0 min (6 steps) on 16 vCPUs, summing to 9.1 min.", "Together these used 2.5 vCPU-hours."]}}